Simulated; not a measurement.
{"property": "XPS core-level shifts at a defect", "host": "zinc-blende GaP", "formula": "GaP", "space_group": "F-43m", "defect": "Zn on a site of Ga next to a vacancy of P", "symbol": "Zn_Ga–v_P(0)", "charge": 0, "series": ["Core-level shifts of Zn in zinc-blende GaP", "Core-level shifts of the host's atoms around a guest on a site of Ga next to a vacancy of P in zinc-blende GaP"], "method": "Every value is calculated by DFT, and not measured, in the plane-wave PAW program VASP 6.6.1. The cell has 216 sites, on a lattice from r²SCAN in our DFT code, with one mean-value k-point, a cutoff of 410 eV, a finer grid for the density than usual and the PAW files Ga_GW, P_GW and Zn. The Ga that gets a hole has Ga_d_GW instead, whose d shell is in the valence, both with the hole and without, but not in the relaxation or the table of atoms. The start is the lowest state of this charge in an earlier search of many sites, shapes and spins, in r²SCAN and HSE06. Its relaxation is in the meta-GGA r²SCAN, as a closed shell. That state's bonds, charges and core levels are used to choose at most three atoms, within 5.5 Å of the defect. On that structure, r²SCAN, the screened hybrid HSE06 and the GGA PBEsol give each one's binding energy as the difference of two total energies (ΔSCF), without and with a whole core hole. Its electron leaves the cell, the valence electrons relax, and the atoms and the other core electrons are held. The hole has no spin, and there is no spin–orbit coupling. Such an energy holds a constant of the PAW file, so only its shift is given, from a reference in the same supercell. Our own code aligns each cell with the perfect one by its far atoms' core levels, and takes out the potential of a charged defect's images, as Kumagai and Oba's point charges (Phys. Rev. B 89, 195205) in the crystal's calculated static permittivity. Bader charges are from critic2, with the smooth valence density summed in the whole density's basins, so they can differ from all-electron ones. The warm-ups start from neutral atoms' density, which in a charged cell draws a harmless warning from VASP's mixer (BRMIX).", "definitions": "A positive shift is to a higher binding energy. It's that between two peaks of one sample, with one Fermi level, in the limit of few defects. A defect that moves the Fermi level also moves all the peaks together, which isn't counted. A charged defect's own potential is counted, with no screening by free carriers or by a nearby defect of the other sign. The initial-state part is from the Kohn–Sham core level in the ground state, and the screening part is the rest, which is negative where the electrons screen the hole better than at the reference. The final state is the one that an SCF with a closed shell reached, and there are no satellites, widths or intensities. Few atoms lie beside a dilute defect, so a shift doesn't show that its peak could be seen. A small v is a vacancy.", "lab_check": "This method missed its lab check, whose mark was a mean miss of 25%. On 36 shifts of a host's atom with one or two known bonds changed, r²SCAN's mean miss was 0.63 eV, or 56% of the measured shifts' mean size (59% in HSE06 and 52% in PBEsol). Of the 34 that were measured at 0.3 eV or more, it gave 33 the right sign and 1 almost no shift, but it gave the smaller shift of Si–H in silicon the wrong sign. All are lines of O, C, Si, Ge or As, so no metal's line was checked, and none was measured at a lone defect in a bulk crystal. They are of the same bond at a surface, at an interface or in a film, where its strain, screening and charge differ. Our shift was too large in 13 of the 14 where our defect was charged (mostly O–H), and too small in 15 of the 22 where it was neutral. On 6 shifts between two forms of a guest, mostly in heavily doped or implanted samples, r²SCAN's mean miss was 2.55 eV (89%), with every sign right. Most of that miss is from two shifts in SiO₂ between forms of opposite charge, which it made about 2.5 times too large.", "known_error": "In our tests in r²SCAN, a cell about twice as large moved 35 shifts at 16 charged defects by a mean 0.02 eV (1.5% of their mean size) and at most 0.08, and 12 shifts at 6 neutral ones by a mean 0.04 eV (6%) and at most 0.15, at a deep defect in silicon. A cutoff of 600 eV with harder PAW files for the light elements moved 20 shifts by a mean 0.01 eV (0.7%). Like atoms' core levels in the perfect cells differ by up to 0.04 eV, and mostly by under 0.01, so a shift of under 0.1 eV means little. Searching 61 defects again, with three times the random moves, found a lower state at 7 of their 183 stable charges (4%).", "notes": ["Any electrons in the empty site are counted in its neighbours' Bader charges, and can be shared out unevenly among like atoms, so only their sum is reliable.", "With one k-point, atoms that should be alike beside a deep defect in silicon can differ in their places and shifts, and the most shifted of them is the one given. This host has shown the same error.", "In our tests on a few gas molecules, the frozen core of this PAW file for P made P 2p shifts about 8% larger than all-electron ΔSCF's in PySCF."], "lines": [{"line": "Zn 2p", "atom": "Zn1", "which": "the defect's own Zn", "neighbours_in_r²SCAN": "3 P at 2.29 Å", "Bader_charge_in_r²SCAN_e": 0.6, "against": "the line of Zn_Ga(-1) in the same crystal", "shift_eV": {"r²SCAN": 0.89, "HSE06": 0.91, "PBEsol": 0.78}, "agreement_between_methods": "The three methods agree on the sign. They span 0.13 eV, or 15% of their mean size.", "parts_in_r²SCAN_eV": {"initial_state": 0.73, "screening": 0.16}, "alignment_and_images_included_in_r²SCAN_eV": 0.16, "reference_sites_in_r²SCAN": [{"neighbours": "4 P at 2.35 Å", "Bader_charge_e": 0.63}], "shift_in_r²SCAN_in_a_cell_of_512_sites_eV": 0.88}, {"line": "P 2p", "atom": "P4", "which": "the P whose bonds the defect changes most, or one of several such, which is on or near a site of its own, 2.3 Å from the nearest part of the defect", "neighbours_in_r²SCAN": "1 Zn at 2.29 Å and 3 Ga at 2.34 to 2.36 Å", "Bader_charge_in_r²SCAN_e": -0.81, "against": "the line of P in the perfect crystal", "shift_eV": {"r²SCAN": -0.26, "HSE06": -0.28, "PBEsol": -0.23}, "agreement_between_methods": "The three methods agree on the sign. They span 0.05 eV, or 19% of their mean size.", "parts_in_r²SCAN_eV": {"initial_state": -0.29, "screening": 0.03}, "alignment_and_images_included_in_r²SCAN_eV": -0.07, "reference_sites_in_r²SCAN": [{"neighbours": "4 Ga at 2.36 Å", "Bader_charge_e": -0.8}], "shift_in_r²SCAN_in_a_cell_of_512_sites_eV": -0.26}, {"line": "Ga 2p", "atom": "Ga3", "which": "the Ga whose bonds the defect changes most, or one of several such, which is on or near a site of its own, 2.0 Å from the nearest part of the defect", "neighbours_in_r²SCAN": "3 P at 2.39 to 2.47 Å and 1 Ga at 3.07 Å", "Bader_charge_in_r²SCAN_e": 0.52, "against": "the line of Ga in the perfect crystal", "shift_eV": {"r²SCAN": -0.18, "HSE06": -0.12, "PBEsol": -0.17}, "agreement_between_methods": "The three methods agree on the sign. They span 0.06 eV, or 38% of their mean size.", "parts_in_r²SCAN_eV": {"initial_state": -0.01, "screening": -0.17}, "alignment_and_images_included_in_r²SCAN_eV": -0.07, "reference_sites_in_r²SCAN": [{"neighbours": "4 P at 2.36 Å", "Bader_charge_e": 0.8}], "shift_in_r²SCAN_in_a_cell_of_512_sites_eV": -0.19}], "structure_in_r²SCAN": {"shape": "One Zn lies 0.34 Å from a 4-fold site of Ga, with 3 P at 2.29 Å. A 4-fold site of P is empty, 2.70 Å from the Zn.", "largest_force_eV_per_Å": 0.02, "triplet_above_the_closed_shell_at_this_structure_and_k_point_eV": 1.67, "references": {"Zn_Ga(-1)": "One Zn lies on a 4-fold site of Ga, with 4 P at 2.35 Å."}, "primitive_cell_Å": ["2.7260 -2.7260 0.0000", "-2.7260 0.0000 -2.7260", "2.7260 2.7260 0.0000"], "supercell_matrix": [[-3, -6, -3], [-3, 0, 3], [-3, 0, -3]], "nearest_image_Å": 16.4}, "run_times": ["r²SCAN relaxation in VASP, with core levels and a triplet's single point, 2 runs (215 to 216 atoms): 812 to 1,656 s each on 16 vCPUs (AMD EPYC, Intel Xeon).", "r²SCAN relaxation of the perfect cell in VASP, with core levels (216 atoms): 505 s on 16 vCPUs (AMD EPYC).", "r²SCAN single point in VASP, and its Bader charges in critic2, 3 runs (215 to 216 atoms): 649 to 933 s each on 16 vCPUs (AMD EPYC, Intel Xeon).", "r²SCAN single points without a core hole and with each, in VASP, from a semilocal warm-up, 5 runs (215 to 216 atoms): 812 to 2,008 s each on 16 vCPUs (AMD EPYC, Intel Xeon).", "HSE06 single point without a core hole, in VASP, from a semilocal warm-up, 5 runs (215 to 216 atoms): 1,124 to 2,144 s each on 16 vCPUs (AMD EPYC).", "HSE06 single point with a core hole, in VASP, from a semilocal warm-up, 6 runs (215 to 216 atoms): 1,642 to 2,580 s each on 16 vCPUs (AMD EPYC, Intel Xeon).", "PBEsol single points without a core hole and with each, in VASP, from a semilocal warm-up, 5 runs (215 to 216 atoms): 366 to 597 s each on 16 vCPUs (AMD EPYC).", "PBEsol single point without a core hole, in VASP, from a semilocal warm-up (216 atoms): 176 s on 16 vCPUs (Intel Xeon).", "r²SCAN relaxation in VASP, with core levels and a triplet's single point, 2 runs (511 to 512 atoms): 4,569 to 5,540 s each on 32 vCPUs (AMD EPYC, Intel Xeon).", "r²SCAN relaxation of the perfect cell in VASP, with core levels (512 atoms): 1,529 s on 32 vCPUs (Intel Xeon).", "r²SCAN single points without a core hole and with each, in VASP, from a semilocal warm-up, 5 runs (511 to 512 atoms): 3,242 to 6,609 s each on 32 vCPUs (AMD EPYC, Intel Xeon)."]}